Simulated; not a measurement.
{"formula": "PtHBr", "space_group": "Ama2", "property": "refractive index and optical absorption", "method": {"name": "r²SCAN+rVV10 by independent particles, moved to HSE06's gap, without excitons, local fields, phonons or spin–orbit coupling", "program": "dft", "known_error": "In our tests on 54 crystals with direct gaps over 1.2 eV, it missed the refractive index measured below the gap by 3% on average, while Abbe numbers were about a quarter too high, and absorption near the edge was often only half the measured."}, "notes": ["Local fields would lower the index and the absorption most for light polarised perpendicular to its chains. If p, d or f levels of Pt form a band edge, spin–orbit coupling mixes them, which can brighten a weak or forbidden transition, though not one that parity forbids, and can shrink the spread between polarisations.", "The onsets share the error of HSE06's gap. In our tests on nine compounds of Pd, Pt or Ir without moments, none an oxide, fluoride or chloride, HSE06 missed the measured gap by 0.3 eV on average, either way.", "Coordinates of k are in the reciprocal axes of the conventional cell.", "The remaining notes are on the crystal's structure and ground state.", "In our tests on compounds of Rh, Ir, Pd, Pt or Au with oxygen or a halogen, the gap in r²SCAN+rVV10 was typically 30 to 50% narrower than HSE06's, which may itself be too wide.", "With spin–orbit coupling a gap in r²SCAN+rVV10 is usually too narrow, so it needn't be nearer the real one than the gap without."], "caution": "Some of these results are doubtful; see the notes after them.", "structure": {"cell": {"a": 3.734, "b": 15.245, "c": 3.753}, "sites": [["Pt", "4b", 0.25, 0.0613, 0], ["H", "4a", 0, 0, 0.2782], ["Br", "4b", 0.25, 0.3359, 0.3563]], "relaxed_in": "r²SCAN+rVV10", "starting_structure": "a calculated one from the Open Quantum Materials Database"}, "values": {"refractive_index_at_long_wavelengths": 2.71, "electronic_permittivity": 7.37, "refractive_index_at_589_nm": 3.03, "refractive_index_at_589_nm_by_polarisation": {"along a": 3.56, "along b": 3.04, "along c": 2.38}, "birefringence_at_long_wavelengths": 0.856, "birefringence_at_589_nm": 1.178, "abbe_number": 5.2, "onset_of_direct_absorption_at_1_per_μm_eV": 2.78, "onset_above_band_gap_eV": 0.2, "onset_of_direct_absorption_at_10_per_μm_eV": 2.89, "direct_absorption_at_589_nm_per_μm": 0, "efficiency_of_an_ideal_solar_cell_0.5_μm_thick_by_direct_absorption_percent": 6.7}, "ground_state": {"method": "r²SCAN+rVV10", "program": "dft", "energy_above_hull_meV_per_atom": 25, "magnetic_order": "none"}, "notes_on_the_results": {"notes": ["Every transition is moved up by 0.85 eV, which makes the least direct gap 2.78 eV, as in HSE06. The band gap in HSE06 is 2.58 eV, and without phonons nothing is absorbed between the two.", "The transition across r²SCAN+rVV10's least direct gap, at a point near k = (0, 0.83, 0), is weak: its Kane energy 2|p|²/m is 0.80 eV, as a mean over polarisations (2.4 along a, 0.00 along b and 0.00 along c). The first transition at that point whose mean Kane energy is 1 eV or more lies 0.22 eV higher.", "Some polarisation reaches 1 per μm at 2.78 eV, and at 2.87 eV all of them do, a spread of 0.09 eV. By axis, it is first reached at 2.78 eV along a, 2.86 eV along b and 2.87 eV along c.", "Up to 10 eV, the mean ε₂, smoothed by 0.1 eV, has peaks of 11 at 3.7 eV and 6.3 at 6.5 eV.", "Sunlight (AM1.5G) offers 5.2 mA/cm² above the band gap of 2.58 eV, of which a film 500 nm thick on a mirror, with no reflection at its front, absorbs 3.2 by direct transitions. With only the radiative loss of a perfect absorber with that gap, a film's efficiency would be 6.7%.", "Spin–orbit coupling, which is left out, narrows the least direct gap by 0.32 eV, and may move the onsets by as much. The Abbe number would be lower, with the edge so near to blue light. A solar cell's efficiency could be far from this one."]}, "run_times": {"this_property": ["HSE06 single point with band energies (6 atoms, 100 k-points, bands at 12 k-points): 19 s on 16 vCPUs (Intel Xeon).", "r²SCAN+rVV10 single point with independent-particle optics (6 atoms, 144 k-points, 72-point k-mesh for the optics, 58 bands, k·p interpolation between the k-points): 47 s on 4 vCPUs (Intel Xeon).", "r²SCAN+rVV10 single point with independent-particle optics (6 atoms, 144 k-points, 1 k-point for the optics, 20 empty bands): 26 s on 4 vCPUs (Intel Xeon).", "Together these used 9.9 vCPU-minutes."]}}